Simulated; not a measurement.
{"formula": "Na3Pd3IrO8", "space_group": "C2/m", "property": "Bader charges", "method": {"name": "r²SCAN, with Bader's analysis of the density", "program": "our DFT code", "known_error": "In our tests on over 100 crystals, our DFT code's and VASP's mean charges of an element differed by 0.01 e in the median, and by about 0.3 e at most, in perchlorates, where our DFT code's match a calculation with all the electrons."}, "notes": ["Sites are numbered by element in the order of the structure's list, and are given only where an element's atoms differ by 0.05 e or more.", "A Bader charge is not an oxidation state: in a salt it's usually smaller, and in an alloy it also counts how the atoms share the space.", "Our own script averages the atoms' charges, and gives any maximum of the density on a bond between two like atoms of a non-metal or metalloid to those atoms.", "The values leave out spin–orbit coupling.", "The remaining notes are on the crystal's structure and ground state.", "The magnetic orders were compared without spin–orbit coupling, which is strong on Ir, and can change which is lowest.", "r²SCAN can choose the wrong magnetic order, or give one to a crystal that really has none."], "caution": "The crystal's structure or ground state is in some doubt; see the notes after the results.", "structure": {"cell": {"a": 11.812, "b": 6.023, "c": 6.063, "beta": 117.33}, "sites": [["Na", "2a", 0, 0, 0], ["Na", "4f", 0.25, 0.25, 0.5], ["Pd", "2d", 0, 0.5, 0.5], ["Pd", "4e", 0.25, 0.25, 0], ["Ir", "2c", 0, 0, 0.5], ["O", "4i", 0.1846, 0, 0.7449], ["O", "4i", 0.3065, 0, 0.2527], ["O", "8j", 0.0334, 0.2445, 0.3262]], "relaxed_in": "r²SCAN", "starting_structure": "a calculated one from the Alexandria database"}, "values": {"mean_charges_e": {"Na": 0.88, "Pd": 1.08, "Ir": 1.96, "O": -0.98}, "charges_of_unlike_sites_e": {"Pd1": 1.47, "Pd2": 0.88}, "mean_basin_volumes_Å3": {"Na": 8.3, "Pd": 16.1, "Ir": 11.5, "O": 13.2}}, "ground_state": {"method": "r²SCAN", "program": "our DFT code", "energy_above_hull_meV_per_atom": 64, "magnetic_order": "antiferromagnetic"}, "notes_on_the_results": {"notes": ["The remaining notes are on the crystal's structure and ground state.", "The ground state's band edges weren't searched for again with spin–orbit coupling, so its gap with that may be too wide.", "Without a U, the gap in r²SCAN of a compound with moments on an open d shell can be several times too narrow."]}, "run_times": {"this_property": ["Our DFT code, r²SCAN single point with Bader charges (30 atoms, 224 k-points, spin-polarised): 98 s on 16 vCPUs (Intel Xeon)."]}}